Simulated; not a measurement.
{"formula": "C11H9Cl2NO5", "space_group": "P-1", "property": "electric field gradients and quadrupole couplings", "method": {"name": "r²SCAN+rVV10", "program": "dft", "known_error": "In our tests on 74 crystals, 83 quadrupole couplings of various elements lay typically 10% from the measured ones, and within 25% four times in five, though small ones can be far off."}, "notes": ["The gradients are for atoms at rest. Vzz is the tensor's principal value of largest size. A coupling is the size of eQVzz/h, for the isotope's tabulated quadrupole moment Q (Stone, IAEA, INDC(NDS)-0833, 2021). A site's number counts its element's sites in the structure's order.", "Our tests had no ²H, and no ¹⁴N in a molecule. Where water or a CH₃, NH₃ or NH₄ group turns, a measured coupling is an average, and can be far smaller."], "caution": "The crystal's structure or ground state is in some doubt; see the notes after the results.", "values": {"sites": {"C1": {"Vzz_1e21_V_per_m2": 4.02, "asymmetry": 0.12}, "C2": {"Vzz_1e21_V_per_m2": -3.56, "asymmetry": 0.78}, "C3": {"Vzz_1e21_V_per_m2": 3.48, "asymmetry": 0.22}, "C4": {"Vzz_1e21_V_per_m2": 3.35, "asymmetry": 0.38}, "C5": {"Vzz_1e21_V_per_m2": 3.8, "asymmetry": 0.15}, "C6": {"Vzz_1e21_V_per_m2": -3.28, "asymmetry": 0.61}, "C7": {"Vzz_1e21_V_per_m2": -3.37, "asymmetry": 0.75}, "C8": {"Vzz_1e21_V_per_m2": 4.46, "asymmetry": 0.11}, "C9": {"Vzz_1e21_V_per_m2": 4.25, "asymmetry": 0.06}, "C10": {"Vzz_1e21_V_per_m2": 3.32, "asymmetry": 0.2}, "C11": {"Vzz_1e21_V_per_m2": 3.27, "asymmetry": 0.4}, "H1": {"Vzz_1e21_V_per_m2": 2.71, "asymmetry": 0.07, "isotope": "2H", "quadrupole_coupling_size_MHz": 0.187, "highest_NQR_line_MHz": 0.144}, "H2": {"Vzz_1e21_V_per_m2": 2.25, "asymmetry": 0.14, "isotope": "2H", "quadrupole_coupling_size_MHz": 0.156, "highest_NQR_line_MHz": 0.122}, "H3": {"Vzz_1e21_V_per_m2": 2.82, "asymmetry": 0.06, "isotope": "2H", "quadrupole_coupling_size_MHz": 0.195, "highest_NQR_line_MHz": 0.149}, "H4": {"Vzz_1e21_V_per_m2": 3.68, "asymmetry": 0.14, "isotope": "2H", "quadrupole_coupling_size_MHz": 0.254, "highest_NQR_line_MHz": 0.2}, "H5": {"Vzz_1e21_V_per_m2": 2.79, "asymmetry": 0.07, "isotope": "2H", "quadrupole_coupling_size_MHz": 0.193, "highest_NQR_line_MHz": 0.148}, "H6": {"Vzz_1e21_V_per_m2": 2.74, "asymmetry": 0.03, "isotope": "2H", "quadrupole_coupling_size_MHz": 0.189, "highest_NQR_line_MHz": 0.143}, "H7": {"Vzz_1e21_V_per_m2": 2.15, "asymmetry": 0.07, "isotope": "2H", "quadrupole_coupling_size_MHz": 0.149, "highest_NQR_line_MHz": 0.114}, "H8": {"Vzz_1e21_V_per_m2": 2.79, "asymmetry": 0.04, "isotope": "2H", "quadrupole_coupling_size_MHz": 0.193, "highest_NQR_line_MHz": 0.147}, "H9": {"Vzz_1e21_V_per_m2": 3.56, "asymmetry": 0.13, "isotope": "2H", "quadrupole_coupling_size_MHz": 0.246, "highest_NQR_line_MHz": 0.193}, "O1": {"Vzz_1e21_V_per_m2": -16.5, "asymmetry": 0.1, "isotope": "17O", "quadrupole_coupling_size_MHz": 10.2, "highest_NQR_line_MHz": 3.06}, "O2": {"Vzz_1e21_V_per_m2": -14.4, "asymmetry": 0.32, "isotope": "17O", "quadrupole_coupling_size_MHz": 8.89, "highest_NQR_line_MHz": 2.62}, "O3": {"Vzz_1e21_V_per_m2": 13.4, "asymmetry": 0.12, "isotope": "17O", "quadrupole_coupling_size_MHz": 8.28, "highest_NQR_line_MHz": 2.48}, "O4": {"Vzz_1e21_V_per_m2": -14.7, "asymmetry": 0.69, "isotope": "17O", "quadrupole_coupling_size_MHz": 9.12, "highest_NQR_line_MHz": 2.54}, "O5": {"Vzz_1e21_V_per_m2": -15.7, "asymmetry": 0.16, "isotope": "17O", "quadrupole_coupling_size_MHz": 9.7, "highest_NQR_line_MHz": 2.9}, "N": {"Vzz_1e21_V_per_m2": 1.93, "asymmetry": 0.74, "isotope": "14N", "quadrupole_coupling_size_MHz": 0.956, "highest_NQR_line_MHz": 0.893}, "Cl1": {"Vzz_1e21_V_per_m2": 35.6, "asymmetry": 0.13, "Vzz_axis": "towards a neighbouring C", "isotope": "35Cl", "quadrupole_coupling_size_MHz": 70.3, "highest_NQR_line_MHz": 35.2}, "Cl2": {"Vzz_1e21_V_per_m2": 34.8, "asymmetry": 0.07, "Vzz_axis": "towards a neighbouring C", "isotope": "35Cl", "quadrupole_coupling_size_MHz": 68.7, "highest_NQR_line_MHz": 34.4}}}, "structure": {"cell": {"a": 6.638, "b": 9.375, "c": 9.602, "alpha": 90.39, "beta": 102.82, "gamma": 102.7}, "sites": [["C", "2i", 0.1997, 0.4422, 0.1845], ["C", "2i", 0.1984, 0.0516, 0.7717], ["C", "2i", 0.219, 0.942, 0.6829], ["C", "2i", 0.2154, 0.4384, 0.0265], ["C", "2i", 0.2276, 0.5828, 0.2555], ["C", "2i", 0.2602, 0.7091, 0.1854], ["C", "2i", 0.254, 0.2253, 0.5994], ["C", "2i", 0.2614, 0.977, 0.5503], ["C", "2i", 0.2697, 0.5719, 0.9646], ["C", "2i", 0.2793, 0.1199, 0.508], ["C", "2i", 0.3013, 0.709, 0.0371], ["H", "2i", 0.1707, 0.0355, 0.8781], ["H", "2i", 0.2018, 0.2662, 0.8013], ["H", "2i", 0.2025, 0.8318, 0.7185], ["H", "2i", 0.2375, 0.1644, 0.1508], ["H", "2i", 0.2623, 0.3382, 0.5737], ["H", "2i", 0.2784, 0.8928, 0.4789], ["H", "2i", 0.2868, 0.9238, 0.1862], ["H", "2i", 0.3107, 0.1499, 0.4049], ["H", "2i", 0.4275, 0.1227, 0.1008], ["O", "2i", 0.1641, 0.3254, 0.2415], ["O", "2i", 0.1817, 0.3145, 0.9662], ["O", "2i", 0.2698, 0.8353, 0.2475], ["O", "2i", 0.3107, 0.0855, 0.1469], ["O", "2i", 0.3624, 0.8308, 0.9914], ["N", "2i", 0.2157, 0.1884, 0.7275], ["Cl", "2i", 0.2076, 0.5896, 0.4316], ["Cl", "2i", 0.3112, 0.5702, 0.7926]], "relaxed_in": "r²SCAN+rVV10", "starting_structure": "a measured one from the Crystallography Open Database"}, "ground_state": {"method": "r²SCAN+rVV10", "program": "dft", "energy_above_hull_meV_per_atom": 272, "magnetic_order": "none"}, "notes_on_the_results": {"notes": ["By Löwdin's projections, Cl1's p orbital along the axis of Vzz holds 1.27 electrons, and the two across it 1.93 each on average; Cl2's p orbital along the axis of Vzz holds 1.29 electrons, and the two across it 1.93 each on average. These counts move charge from anions to cations, so they compare only between sites with like neighbours, and to about 0.03 electron. In our tests such counts followed large changes of a gradient, but not always those of about 10%.", "The remaining notes are on the crystal's structure and ground state.", "Its volume ends 7% smaller than in the measured structure from which it began. The calculation leaves out thermal and zero-point expansion.", "In our tests on crystals of molecules, so narrow a gap in r²SCAN+rVV10 was typically 25 to 40% narrower than HSE06's, which may itself be too narrow."]}, "run_times": {"this_property": ["r²SCAN+rVV10 single point with electric field gradients (56 atoms, 72 k-points): 41 s on 16 vCPUs (Intel Xeon).", "r²SCAN+rVV10 single point (56 atoms, 72 k-points): 29 s on 16 vCPUs (AMD EPYC).", "Together these used 19 vCPU-minutes."]}}